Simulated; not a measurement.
{"formula": "MgRhAs", "space_group": "P-62m", "property": "orbital make-up of the electronic states", "method": {"name": "r²SCAN, with Löwdin's projections of the states", "program": "our DFT code", "known_error": "In our tests on 61 crystals, our DFT code and VASP agreed within 0.05 eV on a centre and 1 point on a share nine times in ten, but another choice of orbitals often changes a share by 10 to 60% of itself, and typically moves a centre by 0.1 eV, or by 0.3 for an early metal's d and 0.7 for a metal's p."}, "notes": ["Our DFT code projects the states on free atoms' orbitals, made orthogonal by Löwdin's method, and our own script averages over energy, so counts and shares are approximate.", "A shell's centre is the mean energy of the middle 80% of its filled states, over all its element's atoms, and its marks are the means around their 10% and 90% points. Its count includes its share of the bonds, so a formally empty shell has one too.", "Energies are from the Fermi level, and states are counted down to −12 eV, or −17 for As 4s and As 4p. A shell may have gaps between its marks, so its centre is a mean and needn't be a level. Weight in a distant band can pull a mark far out, and the centre too.", "Densities of states are of both spins, and are converged to about 5%, except beside narrow peaks and in dips. Those at the Fermi level are averaged over about 0.1 eV, so beside a steep edge they take in its tail.", "The rest of the states lies in shells that aren't named, such as most elements' outer s, or in no orbital, as between the atoms. Most metals' empty p shells aren't projected on, so their neighbours' counts and shares take in part of that weight."], "values": {"filled_shells": {"Rh 4d": {"electrons_per_atom": 8.4, "centre_eV": -2.9, "lower_mark_eV": -5.4, "upper_mark_eV": -1.2}, "As 4s": {"electrons_per_atom": 1.7, "centre_eV": -12.2, "lower_mark_eV": -13.1, "upper_mark_eV": -7.7}, "As 4p": {"electrons_per_atom": 4.2, "centre_eV": -4.32, "lower_mark_eV": -6.5, "upper_mark_eV": -1.0}}, "states_at_the_fermi_level_per_eV_per_atom": 0.31, "mean_states_per_eV_per_atom_in_ranges_from_the_fermi_level": {"−1.5 to 0 eV": 0.47, "−0.3 to 0 eV": 0.32, "0 to 0.3 eV": 0.37, "0 to 1.5 eV": 0.37}, "shares_at_the_fermi_level_percent": {"Rh 4d": 57, "As 4p": 28, "As 4s": 5, "the rest": 10}, "states_at_the_fermi_level_per_eV_per_atom_of_its_element": {"Rh 4d": 0.52, "As 4s": 0.042, "As 4p": 0.26}}, "structure": {"cell": {"a": 6.568, "c": 3.849}, "sites": [["Mg", "3f", 0.4196, 0, 0], ["Rh", "3g", 0.7576, 0, 0.5], ["As", "1a", 0, 0, 0], ["As", "2d", "1/3", "2/3", 0.5]], "relaxed_in": "r²SCAN", "starting_structure": "a calculated one from the Alexandria database"}, "ground_state": {"method": "r²SCAN", "program": "our DFT code", "energy_above_hull_meV_per_atom": 59, "magnetic_order": "none"}, "notes_on_the_results": {"notes": ["Within 1.5 eV of the Fermi level the density of states, per eV and atom and averaged over about 0.1 eV, is highest (0.70) at −1.20 eV. Within 1.5 eV of the Fermi level it is lowest (0.23) at +1.20 eV."]}, "run_times": {"this_property": ["Our DFT code, r²SCAN single point with density of states (9 atoms, 324 k-points, 2,448-point k-mesh for the density of states): 21 s on 16 vCPUs (AMD EPYC)."]}}